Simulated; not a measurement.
{"formula": "C13H21NO2", "space_group": "P-1", "property": "refractive index and optical absorption", "method": {"name": "r²SCAN+rVV10 by independent particles, moved to HSE06's gap, without excitons, local fields, phonons or spin–orbit coupling", "program": "dft", "known_error": "In our tests on three crystals of molecules or rare-gas atoms the refractive index was 6 to 9% too high, partly because their relaxed cells are denser than the measured ones."}, "notes": ["Local fields, which are strong in a molecule or a molecular ion, would lower the index most along its bonds, and can halve the birefringence, though they hardly changed a carbonate's.", "The onsets rest on HSE06's gap, which is too narrow in such crystals, and leave out excitons, which lower a real edge and so take back much of that error, or reverse it. In our two tests, that gap lay 0.3 and 0.4 eV above the measured edge of absorption.", "Coordinates of k are in the reciprocal axes of the conventional cell.", "The remaining notes are on the crystal's structure and ground state.", "In a crystal of molecules, the gap in r²SCAN+rVV10 was typically 35 to 45% narrower than by G₀W₀ in our tests."], "structure": {"cell": {"a": 5.686, "b": 7.427, "c": 14.694, "alpha": 96.86, "beta": 90.53, "gamma": 103.53}, "sites": [["C", "2i", 0.0028, 0.4519, 0.1411], ["C", "2i", 0.0581, 0.9848, 0.6318], ["C", "2i", 0.0522, 0.5331, 0.7571], ["C", "2i", 0.0752, 0.0106, 0.187], ["C", "2i", 0.1258, 0.5877, 0.404], ["C", "2i", 0.1584, 0.0814, 0.7936], ["C", "2i", 0.1648, 0.5833, 0.3016], ["C", "2i", 0.2069, 0.666, 0.9198], ["C", "2i", 0.2231, 0.0768, 0.702], ["C", "2i", 0.1754, 0.1059, 0.3481], ["C", "2i", 0.241, 0.1043, 0.2572], ["C", "2i", 0.3449, 0.1893, 0.8657], ["C", "2i", 0.3469, 0.697, 0.4626], ["H", "2i", 0.0299, 0.3527, 0.5789], ["H", "2i", 0.1133, 0.9826, 0.5613], ["H", "2i", 0.0461, 0.5916, 0.1189], ["H", "2i", 0.077, 0.4442, 0.4206], ["H", "2i", 0.1027, 0.6733, 0.7361], ["H", "2i", 0.132, 0.01, 0.1169], ["H", "2i", 0.1136, 0.1984, 0.9778], ["H", "2i", 0.1634, 0.3966, 0.1296], ["H", "2i", 0.2086, 0.4721, 0.7455], ["H", "2i", 0.206, 0.726, 0.2834], ["H", "2i", 0.2501, 0.02, 0.9689], ["H", "2i", 0.316, 0.6922, 0.5357], ["H", "2i", 0.3237, 0.5269, 0.2849], ["H", "2i", 0.304, 0.1789, 0.4028], ["H", "2i", 0.4048, 0.1464, 0.6859], ["H", "2i", 0.3795, 0.3393, 0.8614], ["H", "2i", 0.3931, 0.8439, 0.4511], ["H", "2i", 0.4091, 0.2379, 1.0097], ["H", "2i", 0.4204, 0.1774, 0.24], ["H", "2i", 0.5047, 0.6399, 0.4461], ["H", "2i", 0.5169, 0.1495, 0.8553], ["O", "2i", 0.1649, 0.7817, 0.9854], ["O", "2i", 0.416, 0.645, 0.9037], ["N", "2i", 0.2747, 0.1597, 0.9603]], "relaxed_in": "r²SCAN+rVV10", "starting_structure": "a measured one from the Crystallography Open Database"}, "values": {"refractive_index_at_long_wavelengths": 1.65, "electronic_permittivity": 2.72, "refractive_index_at_589_nm": 1.67, "refractive_index_at_589_nm_by_polarisation": {"at 18° from b": 1.56, "at 36° from c": 1.72, "at 48° from a": 1.74}, "birefringence_at_long_wavelengths": 0.162, "birefringence_at_589_nm": 0.179, "abbe_number": 39, "onset_of_direct_absorption_at_1_per_μm_eV": 5.51, "onset_above_band_gap_eV": 0.0, "onset_of_direct_absorption_at_10_per_μm_eV": 5.78, "direct_absorption_at_589_nm_per_μm": 0, "efficiency_of_an_ideal_solar_cell_0.5_μm_thick_by_direct_absorption_percent": 0.0}, "ground_state": {"method": "r²SCAN+rVV10", "program": "dft", "energy_above_hull_meV_per_atom": 86, "magnetic_order": "none"}, "notes_on_the_results": {"notes": ["Every transition is moved up by 1.00 eV, which makes the least direct gap 5.51 eV, as in HSE06. That is also its band gap.", "The transition across r²SCAN+rVV10's least direct gap, at a point near k = (−0.51, 0.25, 0.01), is weak: its Kane energy 2|p|²/m is 0.16 eV, as a mean over polarisations. The first transition at that point whose mean Kane energy is 1 eV or more lies 0.29 eV higher.", "Some polarisation reaches 1 per μm at 5.51 eV, and at 5.86 eV all of them do, a spread of 0.35 eV. The first polarisation lies at 30° from c and the last at 22° from b, 84° apart.", "Up to 13 eV, the mean ε₂, smoothed by 0.1 eV, has peaks of 4.6 at 6.3 eV, 1.1 at 7.7 eV and 1.2 at 8.0 eV.", "The remaining notes are on the crystal's structure and ground state.", "Its volume ends 7% smaller than in the measured structure from which it began. The calculation leaves out thermal and zero-point expansion."]}, "run_times": {"this_property": ["HSE06 single point with band energies (74 atoms, 12 k-points, bands at 7 k-points): 36 s on 32 vCPUs (Intel Xeon).", "r²SCAN+rVV10 single point with independent-particle optics (74 atoms, 30 k-points, 249 bands, k·p interpolation between the k-points): 53 s on 16 vCPUs (AMD EPYC).", "r²SCAN+rVV10 single point with independent-particle optics (74 atoms, 30 k-points, 1 k-point for the optics, 112 empty bands): 33 s on 16 vCPUs (AMD EPYC).", "Together these used 42 vCPU-minutes."]}}